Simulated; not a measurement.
{"film": "amorphous In–Ga oxide (In:Ga = 1:1)", "defect": "an oxygen vacancy", "method": "Plane-wave PAW DFT in VASP 6.6.1, with the potentials In_d, Ga_d_GW, Zn, O and H, at 450 eV, in a periodic amorphous cell of about 72 metal atoms, made self-consistent at the one k-point (¼, ¼, ¼). Each run begins with a rough one in PBEsol, which in a charged cell gives a BRMIX warning, as it starts from neutral atoms. Every run is a single point at a structure that r²SCAN relaxed in our DFT code, in a cell that a learned potential had quenched. A defect's structure is a minimum from a search about one site. It needn't be the lowest there, nor its charge the stable one. The cell has one defect for about 100 O, and a uniform background cancels any charge. Its O are matched to the perfect film's by the least movement, which also names any vacant site, and a distance from the defect is from the nearest of that site and its H. r²SCAN and LAK are meta-GGAs, and HSE06 is a screened hybrid. A quadrupole coupling, as NMR sees it, is C_Q = eQV_zz/h, where V_zz is the largest principal value in size of the electric field gradient at the nucleus, with the atoms at rest and no spin. η is that tensor's asymmetry, from 0 to 1, and near 1 the sign of C_Q means little. Q is 2.85783 for ²H, −25.58 for ¹⁷O, 772 for ¹¹⁵In, 107 for ⁷¹Ga and 122 for ⁶⁷Zn, in mb (Pyykkö, Mol. Phys. 116, 1328, 2018), the last good to 8%. The cores are frozen, so their polarisation is left out. The atoms described are any H, any hydroxyl's O, the nearest metal to any H on metal and, where electrons are trapped, the nearby metal or pair of metals whose spheres gain most s electrons in r²SCAN. Beside an H, those must also match the metals that hold the electrons in our DFT code. If that leaves no O or no metal, the most changed one is added, which is that within 4 Å whose 1s level the defect moves most, up or down. In, Ga and Zn count as bonded to O within 2.65, 2.35 and 2.5 Å, and to H within 2.45, 2.2 and 2.25, and H to O within 1.3.", "film's_making": "The film is modelled by 8 cubic, periodic and stoichiometric cells of 180 atoms, with no surface and no hydrogen of their own. A learned potential cooled each from a melt, at 10 K/ps from 1,900 to 700 K, at no pressure. r²SCAN relaxed the cells to zero pressure, though a cube keeps a shear stress of about 1 GPa, and aged them: it put a vacancy (neutral, and +2) or a proton at each O, or a hydride beside each metal atom, relaxed, undid that and relaxed again, and kept any form that was over 0.04 eV lower with no O–O or metal–metal bond. A wider search can still find lower ones. A sputtered or ALD film isn't made so, and its structure may differ.", "known_errors": "Against PySCF's r²SCAN with all electrons in 11 small molecules, the gradients at In, Ga and Zn were on average 10 to 12% too small with the usual potentials, and 2 to 4% with semicore ones, which free the next s and p shells. With either they were about 4% too small at O, and 3% too large at H. In four cells of amorphous InGaZnO₄, semicore potentials raised In's by 10%, Ga's by 9% and Zn's by 4%. No value here is corrected for that. In five defects' cells with the usual potentials, a cutoff of 600 eV or four k-points moved an element's in r²SCAN by under 1% on average. No larger cell was tried, and no second code has repeated a film.", "lab_check": "Against seven measured couplings of Zn, Ga and O in crystalline oxides and hydroxides, r²SCAN's median miss was 20%, which misses our bar of 15%, LAK's 20% and HSE06's 18%. r²SCAN's were 20 to 26% too small at three Ga, 43% at the one Zn, and up to 17% too large at three O. With semicore potentials, which we tried afterwards, its median miss was 18%. We found none at In or H, or in a film.", "series": "Quadrupole couplings: oxygen vacancies in amorphous In–Ga oxide (In:Ga = 1:1)", "cell": {"name": "cell 2, site 133", "atoms_with_no_defect": "In36 Ga36 O108", "side_Å": 13.21, "film's_density_g/cm³": 6.02}, "charge": "+2", "metals_about_the_vacant_site_in_the_perfect_film": "In3Ga", "atoms_within_4_Å_of_the_defect_or_described_below,_by_their_numbers_in_this_cell,_xyz_in_Å": "the vacant site: 0.00 0.00 0.00; O 136: 1.73 0.66 -0.99; In 2: -1.36 1.75 0.17; Ga 37: 0.47 0.13 -2.24; O 142: -1.06 1.12 -1.77; In 26: -1.10 -2.19 -0.44; O 138: 0.01 1.88 1.69; In 10: 1.94 1.35 1.03; O 163: -0.86 -1.81 1.72; O 144: 0.11 -1.64 -2.08; O 98: -2.76 -0.90 -1.03; O 134: 3.47 -0.19 0.78; O 164: 1.90 3.24 -0.07; O 99: 1.41 -0.15 3.49; O 172: 0.20 -3.78 0.11; Ga 50: 3.10 -2.10 0.58; O 120: 2.05 -2.51 1.98; Ga 63: -2.52 -1.55 2.43; Ga 48: -2.94 0.33 -2.44; O 104: -3.19 1.78 1.19; Ga 61: 3.65 0.29 -1.18", "about_this_form": ["A wider search in r²SCAN has since found a lower form at this site and charge.", "The perfect film here is a lower form of the cell, to which the search for this defect led."], "nuclei": [{"nucleus": "¹⁷O of atom 138", "is": "the most changed O within 4 Å", "neighbours_(and_how_many_O_each_metal_has)": "Ga at 1.89 Å (4 O), In at 2.05 Å (4 O), In at 2.10 Å (5 O)", "from_the_defect_Å": 2.53, "in_the_perfect_film": "Ga at 1.81 Å (4 O), In at 2.12 Å (5 O), In at 2.12 Å (6 O)", "moved_from_there_Å": 0.22, "in_the_perfect_film_in_r²SCAN": {"C_Q_MHz": 4.92, "η": 0.47}, "C_Q_MHz": {"r²SCAN": 6.12, "LAK": 5.73, "HSE06": 6.34}, "η": {"r²SCAN": 0.48, "LAK": 0.5, "HSE06": 0.47}}, {"nucleus": "¹¹⁵In of atom 2", "is": "the most changed metal within 4 Å", "neighbours": "O at 2.05, 2.06, 2.08 and 2.09 Å; nearest metal In at 3.29 Å", "from_the_defect_Å": 2.22, "in_the_perfect_film": "O at 2.09, 2.11, 2.12, 2.15 and 2.22 Å; nearest metal In at 3.18 Å", "moved_from_there_Å": 0.19, "in_the_perfect_film_in_r²SCAN": {"C_Q_MHz": 252, "η": 0.9}, "C_Q_MHz": {"r²SCAN": 220, "LAK": 216, "HSE06": 238}, "η": {"r²SCAN": 0.79, "LAK": 0.8, "HSE06": 0.79}}], "other_atoms_within_4_Å": {"columns": "the atom (and its neighbours), its distance from the defect in Å, C_Q in MHz in the perfect film in r²SCAN, the same here in r²SCAN, LAK and HSE06, and η here in r²SCAN", "rows": ["O 136 (InGa2, was InGa3) 2.10 3.93 5.02 4.70 5.23 0.66", "Ga 37 (4 O, was 5 O) 2.29 -16.4 13.2 13.2 13.7 0.56", "O 142 (InGa2, was In2Ga2) 2.35 -1.77 4.18 3.94 4.35 0.76", "In 26 (5 O, was 6 O) 2.49 180 331 326 348 0.18", "In 10 (5 O, was 6 O) 2.58 208 265 262 279 0.11", "O 163 (In2Ga, was In3Ga) 2.64 -3.24 4.65 4.42 4.78 0.28", "O 144 (In2Ga) 2.65 5.51 6.42 5.95 6.68 0.10", "O 98 (InGa2) 3.08 3.85 4.17 -3.86 4.43 0.96", "O 134 (In2Ga2, was InGa2) 3.56 2.90 2.40 2.28 2.48 0.79", "O 164 (InGa2) 3.76 4.66 4.71 4.29 5.00 0.54", "O 99 (In2Ga) 3.77 -2.60 -3.04 -2.88 -3.13 0.15", "O 172 (In2Ga) 3.79 5.02 4.66 4.34 4.82 0.46", "Ga 50 (4 O) 3.79 -21.2 -24.0 -24.1 -25.0 0.14", "O 120 (In2Ga) 3.80 6.13 6.06 5.60 6.32 0.92", "Ga 63 (4 O) 3.82 -26.8 -21.9 -22.0 -22.8 0.54", "Ga 48 (5 O) 3.83 10.8 19.5 19.8 20.1 0.72", "O 104 (In3Ga) 3.84 3.37 3.68 3.47 3.83 0.42", "Ga 61 (5 O) 3.84 17.7 22.6 22.8 23.2 0.16"]}, "run_times": ["r²SCAN ground state, with core levels and field gradients, in VASP, 2 runs (179 to 180 atoms): 497 to 726 s each on 16 vCPUs (AMD EPYC, Intel Xeon).", "LAK ground state, with core levels and field gradients, in VASP (179 atoms): 1,206 s on 16 vCPUs (AMD EPYC).", "HSE06 ground state, with core levels and field gradients, in VASP (179 atoms): 4,810 s on 16 vCPUs (AMD EPYC)."]}